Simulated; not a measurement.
{"subject": "A step of wet etching: the Si–Cl bond of Si(SiH₃)₃–Cl, attacked in water by HF, with 3 further water molecules", "context": "The cluster is a free molecule that stands for one site of silicon after a halogen's etch, with no lattice to hold it. The etchant is met in dilute HF. Clusters and etchants are crossed systematically, so this needn't be a workable etch, and one step's rate isn't a film's etch rate.", "cluster_smiles": "[SiH3][Si:1]([SiH3])([SiH3])[Cl:2]", "etchant_smiles": "[FH:3]", "numbered_atoms": "1 is the centre, 2 leaves it, and 3 or an atom like it attacks. Protons on N, O, S and halogens are free to move, so the names are of the starting forms.", "total_charge": 0, "method": {"search": "A learned potential (OrbMol-v2), with a correction for the solvent that we fitted to DFT, searched at random for the complexes, intermediates and saddles, with protons passing directly or by way of the other molecules. It kept only paths on which the named etchant breaks the named bond, though a water may bind the centre too, and which leave the cluster's other bonds whole. So an attack by another of the molecules, on another bond or on a capping group may be faster. Most of that search ran on a quicker network that we taught to copy the potential, which then refined the lowest. All structures are closed shells, so no path by way of radicals, or of the solid's own electrons and holes, was searched.", "structures_and_vibrations": "B3LYP-D4 in PySCF, in a C-PCM continuum of water with SMD's radii (but at least 2 Å for metals), then converged the lowest candidates, followed each saddle downhill to both its ends by relaxations in short steps, and gave the vibrations, by differences of its forces. Its basis is def2-SVP on H to F, and def2-TZVP on heavier atoms without the main groups' f functions, with diffuse functions on N, chalcogens and halogens. Every structure, vibration and energy here is from DFT or beyond. ", "energies": "Final energies are single points by PySCF, in the def2-TZVPD basis with density fitting, in SMD's continuum of water at 25 °C, with SMD18's radii for Br and I and at least 2 Å for each metal. Elements past Kr have def2's scalar-relativistic core potentials, and there is no other relativity, no spin–orbit coupling and no counterpoise correction. The second continuum is C-PCM, with 1.2 times the van der Waals radii (1.32 Å for H, and at least 2.4 Å for metals) and no surface tensions. The values in a vacuum are on the same structures. There most ions with two or more negative charges don't bind their last electrons, which only the basis holds in. CCSD(T) is a composite estimate of its basis limit in a vacuum, with ωB97M-V's solvation energy added: Hartree–Fock in quadruple zeta, MP2's correlation extrapolated from triple and quadruple zeta (both by PySCF), and Psi4's DLPNO-CCSD(T) less its local MP2 in triple zeta, with its normal cut-offs, but for a tight one on pairs and looser ones on triples. The bases are jun-cc-pV(n+d)Z for H, B to F and Al to Cl, cc-pwCVnZ for the d block, and aug-cc-pwCVnZ less its highest diffuse shell for the heavier p block, with core potentials from Cu on. The d block's outer cores and the heavier p block's d shells are correlated, and other cores are frozen. On 14 small reactions of ours, the local approximation was 0.014 eV (0.6% of their mean size) from canonical CCSD(T) on average, and at most 0.04 eV (3%), and bound every complex a little too weakly.", "charges_and_bond_orders": "Charges, Wiberg's bond orders (both in intrinsic atomic orbitals) and frontier levels are ωB97M-V's in SMD. Atoms are numbered by their lines in that point's own structure, and angles are in degrees.", "free_energies": "A free energy adds to each method's energy the zero-point and thermal terms of a rigid rotor and harmonic oscillator, with Grimme's free-rotor entropy for soft modes, at 1 mol/L. Each state is the lowest arrangement that was found for it, with no symmetry number or entropy of conformers, so values are for one bond. Changes of conformer and of hydrogen bonds, the moves of protons away from an intermediate's centre or within the reactants' and products' complexes, and a metal's uptake of water are all taken to be fast.", "barriers_and_rates": "The barrier is the largest rise in free energy along the path, from the separate reactants, their complex, or any intermediate that is reached before that rise's top. B3LYP-D4, with estimated thermal terms, judges which minima off the path are so reached. But where such a minimum seemed deep enough to raise the barrier, and its way in lay within about 30 kJ/mol of that top, ωB97M-V at 25 °C settles it for all methods. Every method's barrier is along the path that is lowest by ωB97M-V, which needn't be its own lowest. Rates are Eyring's, with no tunnelling or recrossing. The continuum is that of pure water at 25 °C at every temperature, which is a rough stand-in for a hot or concentrated bath, and its own entropy is counted in the energy. Bringing molecules together costs a gas's entropy here, so a barrier from the separate reactants probably grows too fast with temperature, by roughly 15 kJ/mol in 100 K, and these rates give no reliable activation energy."}, "known_errors": "These calculations missed their check against measurements, in every method. On 31 measured rates of molecules in water, ωB97M-V's barriers are 13 kJ/mol (17%) off on average, which is over a hundredfold in rate. It orders 49 of 53 clearly different pairs of molecules' rates rightly, but its differences are about as far off as the measured ones are large. Against 19 etch rates of Si, Ge and their compounds, each taken as one site's barrier, it's 27 kJ/mol (30%) off, and orders only 16 of 21 clear pairs rightly, so it doesn't predict selectivities. Its 22 activation energies are 30 kJ/mol (51%) too low on average. No molecule tested an oxidation, fluoride's attack on Si, or any bond of Si or Ge but Si–O, and nothing tested HfO₂, ZrO₂, a low-k film or any III–V compound but AlN. In our own tests, three new searches in place of the one, with an earlier and less thorough way of following them up, moved 102 barriers by 4 kJ/mol (6%) on average, 13 of them by over 10, and by at most 26. Converging and vibrating the structures again in a triple-zeta basis on every atom moved 21 smaller cases' barriers by 1.2 kJ/mol (1.4%) on average, and by at most 4. The forces leave out the grid's response. Adding it, on a finer grid, moved 34 structures' free energies by 0.3 kJ/mol on average (0.4% of a typical barrier), and by at most 3.", "separate_reactants": {"about": "The zero of every level is the cluster alone at 1 mol/L, and the etchant together with its waters at 1 mol/L, each in the continuum.", "cluster": {"centre": "Si2", "centre's_charge": 0.22, "centre's_neighbours": [{"atoms": "Si2–Cl5", "group": "Cl, which leaves", "length_ang": 2.128, "bond_order": 0.82, "charge": -0.38, "hydrogen_bonds_accepted": 0}, {"atoms": "Si2–Si1", "group": "SiH₃", "length_ang": 2.348, "bond_order": 0.97, "charge": 0.42, "angle_from_the_leaving_atom": 107}, {"atoms": "Si2–Si3", "group": "SiH₃", "length_ang": 2.348, "bond_order": 0.97, "charge": 0.41, "angle_from_the_leaving_atom": 106}, {"atoms": "Si2–Si4", "group": "SiH₃", "length_ang": 2.348, "bond_order": 0.97, "charge": 0.42, "angle_from_the_leaving_atom": 107}], "highest_filled_eV": -9.617, "lowest_empty_eV": 0.582}, "etchant_with_its_waters": {"molecules": "HF + 3 H₂O", "highest_filled_eV": -11.694}}, "mechanism": "associative: the centre takes a new group, and the bond breaks afterwards", "lowest_path_found": [{"point": "the reactants' complex", "molecules": "Si₄H₉Cl + HF + 3 H₂O", "free_energy_at_25_C_kJ_per_mol": {"ωB97M-V": 25.2, "PBE0-D3(BJ)": 29.3, "r²SCAN-D4": 28.4, "LC-ωPBE-D3(BJ)": 26.7, "CCSD(T)": 31.9, "ωB97M-V in C-PCM": 28.9}, "energy_without_thermal_terms_by_ωB97M-V_kJ_per_mol": -27.5, "centre": "Si2", "centre's_charge": 0.23, "centre's_neighbours": [{"atoms": "Si2–Cl5", "group": "Cl, which leaves", "length_ang": 2.159, "bond_order": 0.77, "charge": -0.41, "hydrogen_bonds_accepted": 0}, {"atoms": "Si2–Si1", "group": "SiH₃", "length_ang": 2.347, "bond_order": 0.98, "charge": 0.41, "angle_from_the_leaving_atom": 101}, {"atoms": "Si2–Si3", "group": "SiH₃", "length_ang": 2.35, "bond_order": 0.97, "charge": 0.42, "angle_from_the_leaving_atom": 105}, {"atoms": "Si2–Si4", "group": "SiH₃", "length_ang": 2.349, "bond_order": 0.97, "charge": 0.42, "angle_from_the_leaving_atom": 105}]}, {"point": "saddle 1", "what": "Between the two ends of its descents, Si2–F6 forms and H19 moves from F6 to O9.", "unstable_mode_per_cm": "112i", "that_mode_mostly_changes": ["Si2–F6", "F6–H19", "O9–H19"], "free_energy_at_25_C_kJ_per_mol": {"ωB97M-V": 26.6, "PBE0-D3(BJ)": 32.6, "r²SCAN-D4": 28.6, "LC-ωPBE-D3(BJ)": 28.1, "CCSD(T)": 39.0, "ωB97M-V in C-PCM": 34.2}, "energy_without_thermal_terms_by_ωB97M-V_kJ_per_mol": -19.1, "centre": "Si2", "centre's_charge": 0.26, "centre's_neighbours": [{"atoms": "Si2–Cl5", "group": "Cl, which leaves", "length_ang": 2.197, "bond_order": 0.7, "charge": -0.46, "hydrogen_bonds_accepted": 0}, {"atoms": "Si2–Si1", "group": "SiH₃", "length_ang": 2.344, "bond_order": 0.97, "charge": 0.43, "angle_from_the_leaving_atom": 103}, {"atoms": "Si2–Si3", "group": "SiH₃", "length_ang": 2.343, "bond_order": 0.98, "charge": 0.41, "angle_from_the_leaving_atom": 98}, {"atoms": "Si2–Si4", "group": "SiH₃", "length_ang": 2.342, "bond_order": 0.97, "charge": 0.44, "angle_from_the_leaving_atom": 103}, {"atoms": "Si2–F6", "group": "F", "length_ang": 2.443, "bond_order": 0.1, "charge": -0.62, "hydrogen_bonds_accepted": 1, "angle_from_the_leaving_atom": 177}], "other_changing_bonds": [{"atoms": "F6–H19", "length_ang": 1.189, "bond_order": 0.36}, {"atoms": "O9–H19", "length_ang": 1.16, "bond_order": 0.47}], "other_imaginary_modes_counted_as_real_per_cm": ["43i"]}, {"point": "intermediate 1", "what": "an adduct", "molecules": "Si₄H₉ClF⁻ + H₃O⁺ + 2 H₂O", "free_energy_at_25_C_kJ_per_mol": {"ωB97M-V": 10.1, "PBE0-D3(BJ)": 19.1, "r²SCAN-D4": 16.2, "LC-ωPBE-D3(BJ)": 17.3, "CCSD(T)": 24.2, "ωB97M-V in C-PCM": 21.5}, "energy_without_thermal_terms_by_ωB97M-V_kJ_per_mol": -50.5, "centre": "Si2", "centre's_charge": 0.45, "centre's_neighbours": [{"atoms": "Si2–Cl5", "group": "Cl, which leaves", "length_ang": 2.655, "bond_order": 0.28, "charge": -0.69, "hydrogen_bonds_accepted": 0}, {"atoms": "Si2–Si1", "group": "SiH₃", "length_ang": 2.339, "bond_order": 0.97, "charge": 0.39, "angle_from_the_leaving_atom": 80}, {"atoms": "Si2–Si3", "group": "SiH₃", "length_ang": 2.34, "bond_order": 0.97, "charge": 0.4, "angle_from_the_leaving_atom": 81}, {"atoms": "Si2–Si4", "group": "SiH₃", "length_ang": 2.338, "bond_order": 0.97, "charge": 0.41, "angle_from_the_leaving_atom": 81}, {"atoms": "Si2–F6", "group": "F", "length_ang": 1.757, "bond_order": 0.43, "charge": -0.61, "hydrogen_bonds_accepted": 1, "angle_from_the_leaving_atom": 180}]}, {"point": "held point 1", "what": "No clearly lower saddle was found for this part, in which Si2–Cl5 breaks. So B3LYP-D4 held that bond at a series of lengths, and relaxed each structure from its neighbour, starting from an arrangement that the learned potential had searched for. All of that scan lies under a minimum with the bond whole, in another arrangement, so this is that minimum, with the bond held. Any barrier between the two arrangements isn't counted.", "scan's_lengths_ang": [2.67, 2.73, 2.88], "scan's_B3LYP-D4_energies_above_a_minimum_with_the_bond_whole_kJ_per_mol": [-4.4, -6.6, -10.1], "free_energy_at_25_C_kJ_per_mol": {"ωB97M-V": 10.5, "PBE0-D3(BJ)": 19.5, "r²SCAN-D4": 16.6, "LC-ωPBE-D3(BJ)": 17.6, "CCSD(T)": 24.6, "ωB97M-V in C-PCM": 21.9}, "energy_without_thermal_terms_by_ωB97M-V_kJ_per_mol": -50.5, "centre": "Si2", "centre's_charge": 0.45, "centre's_neighbours": [{"atoms": "Si2–Cl5", "group": "Cl, which leaves", "length_ang": 2.655, "bond_order": 0.28, "charge": -0.69, "hydrogen_bonds_accepted": 0}, {"atoms": "Si2–Si1", "group": "SiH₃", "length_ang": 2.339, "bond_order": 0.97, "charge": 0.39, "angle_from_the_leaving_atom": 80}, {"atoms": "Si2–Si3", "group": "SiH₃", "length_ang": 2.34, "bond_order": 0.97, "charge": 0.4, "angle_from_the_leaving_atom": 81}, {"atoms": "Si2–Si4", "group": "SiH₃", "length_ang": 2.338, "bond_order": 0.97, "charge": 0.41, "angle_from_the_leaving_atom": 81}, {"atoms": "Si2–F6", "group": "F", "length_ang": 1.757, "bond_order": 0.43, "charge": -0.61, "hydrogen_bonds_accepted": 1, "angle_from_the_leaving_atom": 180}]}, {"point": "the products' complex", "molecules": "Si₄H₉F + Cl⁻ + H₃O⁺ + 2 H₂O", "free_energy_at_25_C_kJ_per_mol": {"ωB97M-V": -3.6, "PBE0-D3(BJ)": 3.1, "r²SCAN-D4": -2.8, "LC-ωPBE-D3(BJ)": 2.8, "CCSD(T)": 9.7, "ωB97M-V in C-PCM": 7.3}, "energy_without_thermal_terms_by_ωB97M-V_kJ_per_mol": -64.4, "centre": "Si2", "centre's_charge": 0.52, "centre's_neighbours": [{"atoms": "Si2–Cl5", "group": "Cl, which leaves", "length_ang": 3.014, "bond_order": 0.13, "charge": -0.66, "hydrogen_bonds_accepted": 2}, {"atoms": "Si2–Si1", "group": "SiH₃", "length_ang": 2.35, "bond_order": 0.97, "charge": 0.38}, {"atoms": "Si2–Si3", "group": "SiH₃", "length_ang": 2.35, "bond_order": 0.97, "charge": 0.39}, {"atoms": "Si2–Si4", "group": "SiH₃", "length_ang": 2.35, "bond_order": 0.97, "charge": 0.39}, {"atoms": "Si2–F6", "group": "F", "length_ang": 1.68, "bond_order": 0.53, "charge": -0.62, "hydrogen_bonds_accepted": 0}]}], "barrier": {"at_25_C_kJ_per_mol": {"ωB97M-V": 26.6, "PBE0-D3(BJ)": 32.6, "r²SCAN-D4": 28.6, "LC-ωPBE-D3(BJ)": 28.1, "CCSD(T)": 39.0, "ωB97M-V in C-PCM": 34.2}, "range_over_the_methods_kJ_per_mol": 12.4, "that_range_as_percent_of_ωB97M-V's_barrier": 47, "by_ωB97M-V_it_runs": "from the separate reactants to saddle 1", "its_parts_by_ωB97M-V_kJ_per_mol": {"energy_in_a_vacuum": 15.0, "the_continuum": -34.0, "zero_point_energy": -1.0, "thermal_enthalpy": 3.4, "minus_T_times_entropy": 43.2}, "the_same_rise_by_the_structures'_B3LYP-D4_kJ_per_mol": 36.8}, "rates": [{"celsius": 25, "barrier_by_ωB97M-V_kJ_per_mol": 26.6, "log10_of_the_rate_per_second_with_1_mol_per_L_of_etchant": {"ωB97M-V": 8.1, "PBE0-D3(BJ)": 7.1, "r²SCAN-D4": 7.8, "LC-ωPBE-D3(BJ)": 7.9, "CCSD(T)": 6.0, "ωB97M-V in C-PCM": 6.8}, "log10_of_the_dilute_rate_constant_from_the_separate_reactants_by_ωB97M-V_L_per_mol_s": 8.1}, {"celsius": 80, "barrier_by_ωB97M-V_kJ_per_mol": 35.4, "log10_of_the_rate_per_second_with_1_mol_per_L_of_etchant": {"ωB97M-V": 7.6, "PBE0-D3(BJ)": 6.7, "r²SCAN-D4": 7.3, "LC-ωPBE-D3(BJ)": 7.4, "CCSD(T)": 5.8, "ωB97M-V in C-PCM": 6.5}}], "net_reaction": {"about": "That bond's reaction with the neutral reagent, between separate molecules in the continuum with no explicit water, each at 1 mol/L but for water, which is pure. Against eight measured equilibria, ωB97M-V's net reactions are 28 kJ/mol (109%) too favourable for the four in which HF replaces a borate's OH, and 6 (47%) off on average for the rest. Against the NBS tables (Wagman et al., J. Phys. Chem. Ref. Data 11, Suppl. 2, 1982), ωB97M-V in SMD hydrates a lone HF 14 kJ/mol (43%) too weakly, and a water 4 kJ/mol (16%) too strongly, which by itself makes the side with HF too high.", "smiles": "F + [SiH3][Si]([SiH3])([SiH3])Cl >> Cl + F[Si]([SiH3])([SiH3])[SiH3]", "free_energy_at_25_C_kJ_per_mol": {"ωB97M-V": -9.4, "PBE0-D3(BJ)": -1.6, "r²SCAN-D4": -11.5, "LC-ωPBE-D3(BJ)": -6.6, "CCSD(T)": -6.7, "ωB97M-V in C-PCM": -12.8}, "energy_without_thermal_terms_by_ωB97M-V_kJ_per_mol": -3.2}, "starts_in_the_search": 32401, "series": ["Si–Cl, with H or SiH₃ on the centre, in which what changes is the number of SiH₃ groups on the centre", "Si(SiH₃)₃–Cl with each etchant"], "structures_ang": {"the separate cluster": ["Si 0.657 1.879 1.065", "Si -0.379 0.236 -0.254", "Si 1.070 -0.647 -1.876", "Si -1.388 -1.443 1.040", "Cl -1.948 1.209 -1.313", "H -0.328 2.460 2.014", "H 1.196 2.957 0.197", "H 1.770 1.257 1.828", "H 1.616 0.451 -2.715", "H 2.188 -1.349 -1.195", "H 0.336 -1.608 -2.739", "H -2.103 -2.399 0.157", "H -0.334 -2.166 1.799", "H -2.352 -0.836 1.992"], "the reactants' complex": ["Si 0.720 -2.139 0.001", "Si -1.460 -1.290 0.193", "Si -1.845 -0.069 2.163", "Si -2.296 -0.315 -1.774", "Cl -2.592 -3.111 0.442", "F 3.653 1.360 -0.144", "O 1.967 1.404 1.593", "O -0.131 1.233 -0.084", "O 1.668 1.325 -2.119", "H 0.750 -3.121 -1.116", "H 1.068 -2.850 1.260", "H 1.731 -1.087 -0.255", "H -0.572 0.140 2.898", "H -2.777 -0.823 3.043", "H -2.447 1.254 1.857", "H -1.197 -0.073 -2.744", "H -3.285 -1.229 -2.406", "H -2.970 0.975 -1.476", "H 2.973 1.358 0.616", "H 1.996 0.617 2.160", "H 1.116 1.335 1.077", "H -0.671 2.038 -0.107", "H 0.448 1.279 -0.890", "H 1.679 0.497 -2.625", "H 2.472 1.291 -1.562"], "saddle 1": ["Si 0.124 1.949 0.608", "Si -1.818 0.701 0.202", "Si -1.884 -0.576 -1.761", "Si -2.822 -0.275 2.079", "Cl -3.262 2.247 -0.392", "F -0.229 -0.977 0.994", "O 1.863 -0.390 -2.494", "O 3.663 -0.335 1.335", "O 1.775 -1.529 -0.098", "H -0.118 3.397 0.363", "H 0.570 1.785 2.015", "H 1.223 1.512 -0.291", "H -1.408 0.251 -2.903", "H -1.069 -1.814 -1.698", "H -3.298 -0.953 -2.031", "H -4.162 0.323 2.333", "H -1.989 -0.064 3.291", "H -3.006 -1.735 1.874", "H 0.779 -1.257 0.429", "H 1.355 -0.850 -3.181", "H 1.469 0.496 -2.446", "H 3.417 0.596 1.466", "H 4.529 -0.301 0.899", "H 2.516 -1.089 0.416", "H 1.782 -1.115 -1.012"], "intermediate 1": ["Si 0.054 2.528 -0.719", "Si -1.232 0.618 -0.307", "Si -0.592 -1.358 -1.384", "Si -3.509 0.923 0.126", "Cl -2.050 1.177 -2.770", "F -0.679 0.252 1.320", "O 3.113 0.215 -0.291", "O 1.830 -2.999 1.873", "O 1.786 -0.451 1.786", "H 0.918 2.853 0.455", "H -0.806 3.713 -0.973", "H 0.955 2.332 -1.884", "H -1.749 -2.034 -2.025", "H 0.441 -1.087 -2.418", "H 0.004 -2.330 -0.419", "H -4.336 -0.054 -0.629", "H -3.944 2.297 -0.235", "H -3.811 0.730 1.576", "H 0.839 -0.165 1.664", "H 3.298 1.168 -0.330", "H 2.649 0.014 -1.121", "H 1.211 -3.338 1.205", "H 1.509 -3.353 2.719", "H 1.795 -1.482 1.838", "H 2.306 -0.167 0.942"], "held point 1": ["Si 0.054 2.528 -0.719", "Si -1.232 0.618 -0.307", "Si -0.592 -1.358 -1.384", "Si -3.509 0.923 0.126", "Cl -2.050 1.177 -2.770", "F -0.679 0.252 1.320", "O 3.113 0.215 -0.291", "O 1.830 -2.999 1.873", "O 1.786 -0.451 1.786", "H 0.918 2.853 0.455", "H -0.806 3.713 -0.973", "H 0.955 2.332 -1.884", "H -1.749 -2.034 -2.025", "H 0.441 -1.087 -2.418", "H 0.004 -2.330 -0.419", "H -4.336 -0.054 -0.629", "H -3.944 2.297 -0.235", "H -3.811 0.730 1.576", "H 0.839 -0.165 1.664", "H 3.298 1.168 -0.330", "H 2.649 0.014 -1.121", "H 1.211 -3.338 1.205", "H 1.509 -3.353 2.719", "H 1.795 -1.482 1.838", "H 2.306 -0.167 0.942"], "the products' complex": ["Si -0.781 -0.507 -1.738", "Si -1.514 1.494 -0.747", "Si -3.120 1.198 0.942", "Si 0.203 3.016 -0.238", "Cl -0.005 0.170 1.502", "F -2.363 2.261 -1.977", "O 2.843 -0.195 0.296", "O 0.369 -2.916 1.172", "O 2.613 -2.681 0.062", "H 0.699 -0.606 -1.766", "H -1.331 -1.701 -1.047", "H -1.259 -0.551 -3.152", "H -2.770 1.936 2.182", "H -3.319 -0.237 1.271", "H -4.430 1.730 0.463", "H 0.125 3.501 1.164", "H 0.073 4.205 -1.131", "H 1.547 2.430 -0.475", "H 1.957 0.043 0.668", "H 2.886 0.258 -0.562", "H 2.776 -1.641 0.126", "H 0.131 -1.966 1.316", "H -0.306 -3.258 0.563", "H 1.679 -2.852 0.515", "H 3.297 -3.131 0.591"]}, "run_times": ["search by a learned potential (OrbMol-v2) plus a model of solvation, 3 runs (25 atoms): 625 to 854 s each on 32 vCPUs (AMD EPYC, Intel Xeon).", "convergence of saddles, with the descents to their ends, by B3LYP-D4 in C-PCM water, in PySCF, 6 runs (25 atoms): 703 to 1,671 s each on 8 vCPUs (AMD EPYC, Intel Xeon).", "relaxation of the lowest candidates by B3LYP-D4 in C-PCM water, in PySCF, 6 runs (25 atoms): 335 to 598 s each on 8 vCPUs (AMD EPYC, Intel Xeon).", "vibrations by B3LYP-D4 in C-PCM water, in PySCF, 7 runs (14 to 25 atoms): 146 to 811 s each on 16 vCPUs (AMD EPYC, Intel Xeon).", "def2-TZVPD single points in PySCF, in four functionals in SMD water, and in ωB97M-V also in C-PCM and a vacuum, 14 runs (2 to 25 atoms): 9 to 965 s each on 4 vCPUs (AMD EPYC, Intel Xeon).", "search by a learned potential (OrbMol-v2) plus a model of solvation, 5 runs (11 to 25 atoms): 19 to 536 s each on 16 vCPUs (AMD EPYC).", "relaxed scan of a bond by B3LYP-D4 in C-PCM water, in PySCF (25 atoms): 117 s on 8 vCPUs (AMD EPYC).", "relaxation of the lowest candidates by B3LYP-D4 in C-PCM water, in PySCF, 9 runs (2 to 14 atoms): 12 to 117 s each on 4 vCPUs (AMD EPYC, Intel Xeon).", "vibrations by B3LYP-D4 in C-PCM water, in PySCF, 4 runs (2 to 11 atoms): 7 to 113 s each on 4 vCPUs (AMD EPYC, Intel Xeon).", "search by a learned potential (OrbMol-v2) plus a model of solvation, 2 runs (2 atoms): 9 to 11 s each on 4 vCPUs (AMD EPYC)."]}